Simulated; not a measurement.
{"formula": "Nb2GeB", "space_group": "P6_3/mmc", "property": "plasma frequency and Fermi velocity", "method": {"name": "r²SCAN", "program": "The DFT code and BoltzTraP2 26.3.1", "known_error": "In our tests on 28 metals, its plasma frequencies missed the measured ones by 13% in the median and were mostly too high, most of all in the magnets Fe and FeSn, at 1.7 and 2.6 times the measured."}, "notes": ["BoltzTraP2 interpolated the bands from 176 irreducible k-points. The sums over the Fermi surface are at 300 K, without spin–orbit coupling. The plasma frequency is Drude's, unscreened. All electrons are taken to have one mean free path λ, which isn't calculated. Correlations that make electrons heavier are left out."], "structure": {"cell": {"a": 3.288, "c": 12.734}, "sites": [["Nb", "4f", "1/3", "2/3", 0.5979], ["Ge", "2c", "1/3", "2/3", 0.25], ["B", "2a", 0, 0, 0]], "relaxed_in": "r²SCAN", "starting_structure": "a calculated one from the Open Quantum Materials Database"}, "values": {"plasma_frequency_eV": 4.71, "rms_fermi_velocity_1e5_m_per_s": 5.18, "resistivity_times_mean_free_path_1e-16_ohm_m2": 13.6, "lowest_plasma_frequency_eV": 3.27, "highest_plasma_frequency_eV": 6.71, "resistivity_times_mean_free_path_along_best_axis_1e-16_ohm_m2": 7.51, "resistivity_times_mean_free_path_along_worst_axis_1e-16_ohm_m2": 22.8}, "ground_state": {"method": "r²SCAN", "program": "dft", "energy_above_hull_meV_per_atom": 101, "magnetic_order": "none"}, "notes_on_the_results": {"notes": ["The plasma frequency is 3.27 eV in the ab plane and 6.71 along c, with a root mean square of 4.71. On their own k-mesh, these sums have 0.47 states per eV and atom at the Fermi level.", "The resistivity times λ is 22.8 × 10⁻¹⁶ Ω m² in the ab plane and 7.51 along c, with a harmonic mean of 13.6."]}, "run_times": {"this_property": ["r²SCAN single point with band energies, 2 runs (8 atoms, 432 k-points): 5 s (bands at 72 k-points) and 17 s (bands at 176 k-points) on 4 vCPUs.", "r²SCAN single point with band energies (8 atoms, 432 k-points, bands at 320 k-points): 20 s on 16 vCPUs (Intel Xeon).", "BoltzTraP2, band interpolation and Boltzmann transport, 2 runs (8 atoms, 7 bands): 6 s (72 irreducible k-points) and 6 s (176 irreducible k-points) on 4 vCPUs (AMD EPYC).", "Together these used 7.6 vCPU-minutes."]}}